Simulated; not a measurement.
{"series": "A free film of ZrO2 with faces that come from the fluorite cube's {100}, 2 layers of cations thick, at its crystal's own lattice, with 2 × (H2O taken up) on each face of the cell", "what_changes": "the phase and its face", "about": "These values are gathered from the members' own records, and the series may have further members that aren't given here. A pair of members is compared in the methods that have both. The methods disagree on it if two put it in opposite orders, each by more than any stated margin, and it's otherwise too close to tell if one is within that margin. Signs are counted likewise. A percentage is null where the mean size is within the margin. Agreement between methods doesn't show that they're right.", "quantities": [{"quantity": "the mean surface energy of its two faces, against free H2O at 0 K, in J/m²", "methods_and_checks": ["Single points, in VASP unless another code is named, on r²SCAN+rVV10 structures that the learned potential PET-MAD searched, at 0 K with static nuclei. One-shot HSE06 is HSE06's energy and levels on r²SCAN+rVV10's orbitals, without self-consistency. r²SCAN+rVV10's adsorption energies of water, with no vibrations, against 10 heats measured on oxides' powders: 39% off on average (our mark is 25%), and 10 are too large in size; the changes between them are 59% off (mark 50%), and 26 of 33 go the right way. This missed our marks. r²SCAN+rVV10's adsorption energies of water and ammonia, with no vibrations, against 6 from thermal desorption off single faces of TiO2 and MgO: 24% off on average (our mark is 25%), and 5 are too large in size; the changes between them are 40% off (mark 50%), and 6 of 6 go the right way. This met our marks. r²SCAN+rVV10's surface energies with water, against 7 measured on powders: 62% off on average (our mark is 25%), and 0 are too large in size; the changes between them are 92% off (mark 50%), and 13 of 17 go the right way. This missed our marks. A search with twice the effort, from another seed, found a lower form, by over 0.02 J/m², in 3 of 34 films with an ending or moved ions that keep their phase. The largest gain was 0.09 J/m², or 8% of their mean surface energy. The records give the forms so found, but a film with no such start may have missed as much."], "members": [{"member": "monoclinic (P2₁/c), (001)", "note": "The bare film that its change counts from is only metastable, 0.43 J/m² over one that has left the phase, in r²SCAN+rVV10.", "r²SCAN+rVV10": -0.063, "r²SCAN": -0.093, "PBEsol": -0.136, "LDA": -0.386, "one-shot HSE06": 0.029, "HSE06": 0.024}, {"member": "polar orthorhombic (Pca2₁), (001)", "note": "A film that we count as having left this phase is 0.11 J/m² lower in r²SCAN+rVV10. Its faces have over 11 μC/cm² of uncancelled charge. Any faces with which it leaves its phase are passed over, so its faces needn't be those that it has at other thicknesses. Its polar shift is only rough, and can be off by up to 40% of the crystal's. It's taken from its middle cations' bonded anions alone, as the film is too thin or too rearranged for their whole cages."}, {"member": "polar orthorhombic (Pca2₁), (010)", "note": "A film that we count as having left this phase is 0.11 J/m² lower in r²SCAN+rVV10. Any faces with which it leaves its phase are passed over, so its faces needn't be those that it has at other thicknesses. The bare film that its change counts from is only metastable, 0.40 J/m² over one that has left the phase, in r²SCAN+rVV10. It's so thin that its middle lacks one of the crystal's sorts of anion, so our marks don't show whether it keeps the crystal's polarisation, and no shift is given.", "r²SCAN+rVV10": -0.094, "r²SCAN": -0.126, "PBEsol": -0.139, "LDA": -0.415, "one-shot HSE06": -0.02, "HSE06": -0.024}, {"member": "polar orthorhombic (Pca2₁), (100)", "note": "Its polar shift is only rough, and can be off by up to 40% of the crystal's. It's taken from its middle cations' bonded anions alone, as the film is too thin or too rearranged for their whole cages.", "r²SCAN+rVV10": -0.098, "r²SCAN": -0.13, "PBEsol": -0.193, "LDA": -0.479, "one-shot HSE06": -0.003, "HSE06": -0.008}, {"member": "tetragonal (P4₂/nmc), (001)", "note": "A film that we count as having left this phase is 0.18 J/m² lower in r²SCAN+rVV10. Any faces with which it leaves its phase are passed over, so its faces needn't be those that it has at other thicknesses.", "r²SCAN+rVV10": -0.013, "r²SCAN": -0.026, "PBEsol": -0.118, "LDA": -0.491, "one-shot HSE06": 0.122, "HSE06": 0.116}, {"member": "tetragonal (P4₂/nmc), (110)", "r²SCAN+rVV10": -0.223, "r²SCAN": -0.244, "PBEsol": -0.278, "LDA": -0.612, "one-shot HSE06": -0.104, "HSE06": -0.109}], "agreement": {"margin": 0.02, "all methods": {"on_each_member's_sign": {"agree": 1, "disagree": 2, "too_close_to_tell": 2}, "on_each_pair's_order": {"agree": 5, "disagree": 2, "too_close_to_tell": 3}}, "r²SCAN against r²SCAN+rVV10": {"on_each_member's_sign": {"agree": 4, "disagree": 0, "too_close_to_tell": 1}, "on_each_pair's_order": {"agree": 9, "disagree": 0, "too_close_to_tell": 1}, "mean_difference": -0.0256, "mean_absolute_difference_as_percent_of_the_mean_size": 26.1, "mean_absolute_difference_in_changes_between_members_as_percent_of_their_mean_size": 10.8}, "PBEsol against r²SCAN+rVV10": {"on_each_member's_sign": {"agree": 4, "disagree": 0, "too_close_to_tell": 1}, "on_each_pair's_order": {"agree": 7, "disagree": 0, "too_close_to_tell": 3}, "mean_difference": -0.0746, "mean_absolute_difference_as_percent_of_the_mean_size": 76.0, "mean_absolute_difference_in_changes_between_members_as_percent_of_their_mean_size": 35.2}, "LDA against r²SCAN+rVV10": {"on_each_member's_sign": {"agree": 4, "disagree": 0, "too_close_to_tell": 1}, "on_each_pair's_order": {"agree": 6, "disagree": 2, "too_close_to_tell": 2}, "mean_difference": -0.378, "mean_absolute_difference_as_percent_of_the_mean_size": 385.3, "mean_absolute_difference_in_changes_between_members_as_percent_of_their_mean_size": 83.5}, "one-shot HSE06 against r²SCAN+rVV10": {"on_each_member's_sign": {"agree": 1, "disagree": 1, "too_close_to_tell": 3}, "on_each_pair's_order": {"agree": 9, "disagree": 0, "too_close_to_tell": 1}, "mean_difference": 0.103, "mean_absolute_difference_as_percent_of_the_mean_size": 104.9, "mean_absolute_difference_in_changes_between_members_as_percent_of_their_mean_size": 32.7}, "HSE06 against r²SCAN+rVV10": {"on_each_member's_sign": {"agree": 2, "disagree": 1, "too_close_to_tell": 2}, "on_each_pair's_order": {"agree": 9, "disagree": 0, "too_close_to_tell": 1}, "mean_difference": 0.098, "mean_absolute_difference_as_percent_of_the_mean_size": 99.8, "mean_absolute_difference_in_changes_between_members_as_percent_of_their_mean_size": 31.9}}}, {"quantity": "the film's energy over the compound's usual crystal, against free H2O at 0 K, in meV per cation", "methods_and_checks": ["Single points, in VASP unless another code is named, on r²SCAN+rVV10 structures that the learned potential PET-MAD searched, at 0 K with static nuclei. One-shot HSE06 is HSE06's energy and levels on r²SCAN+rVV10's orbitals, without self-consistency. r²SCAN+rVV10's adsorption energies of water, with no vibrations, against 10 heats measured on oxides' powders: 39% off on average (our mark is 25%), and 10 are too large in size; the changes between them are 59% off (mark 50%), and 26 of 33 go the right way. This missed our marks. r²SCAN+rVV10's adsorption energies of water and ammonia, with no vibrations, against 6 from thermal desorption off single faces of TiO2 and MgO: 24% off on average (our mark is 25%), and 5 are too large in size; the changes between them are 40% off (mark 50%), and 6 of 6 go the right way. This met our marks. r²SCAN+rVV10's surface energies with water, against 7 measured on powders: 62% off on average (our mark is 25%), and 0 are too large in size; the changes between them are 92% off (mark 50%), and 13 of 17 go the right way. This missed our marks. A search with twice the effort, from another seed, found a lower form, by over 0.02 J/m², in 3 of 34 films with an ending or moved ions that keep their phase. The largest gain was 0.09 J/m², or 8% of their mean surface energy. The records give the forms so found, but a film with no such start may have missed as much."], "members": [{"member": "monoclinic (P2₁/c), (001)", "note": "The bare film that its change counts from is only metastable, 0.43 J/m² over one that has left the phase, in r²SCAN+rVV10.", "r²SCAN+rVV10": -52.6, "r²SCAN": -78.0, "PBEsol": -113.5, "LDA": -323.1, "one-shot HSE06": 24.3, "HSE06": 19.9}, {"member": "polar orthorhombic (Pca2₁), (001)", "note": "A film that we count as having left this phase is 0.11 J/m² lower in r²SCAN+rVV10. Its faces have over 11 μC/cm² of uncancelled charge. Any faces with which it leaves its phase are passed over, so its faces needn't be those that it has at other thicknesses. Its polar shift is only rough, and can be off by up to 40% of the crystal's. It's taken from its middle cations' bonded anions alone, as the film is too thin or too rearranged for their whole cages.", "r²SCAN+rVV10": -42.1, "r²SCAN": -45.5, "PBEsol": -72.5, "LDA": -357.3, "one-shot HSE06": 86.2, "HSE06": 81.1}, {"member": "polar orthorhombic (Pca2₁), (010)", "note": "A film that we count as having left this phase is 0.11 J/m² lower in r²SCAN+rVV10. Any faces with which it leaves its phase are passed over, so its faces needn't be those that it has at other thicknesses. The bare film that its change counts from is only metastable, 0.40 J/m² over one that has left the phase, in r²SCAN+rVV10. It's so thin that its middle lacks one of the crystal's sorts of anion, so our marks don't show whether it keeps the crystal's polarisation, and no shift is given.", "r²SCAN+rVV10": -44.0, "r²SCAN": -55.2, "PBEsol": -64.2, "LDA": -307.4, "one-shot HSE06": 45.8, "HSE06": 42.5}, {"member": "polar orthorhombic (Pca2₁), (100)", "note": "Its polar shift is only rough, and can be off by up to 40% of the crystal's. It's taken from its middle cations' bonded anions alone, as the film is too thin or too rearranged for their whole cages.", "r²SCAN+rVV10": -43.9, "r²SCAN": -54.1, "PBEsol": -102.8, "LDA": -344.7, "one-shot HSE06": 59.7, "HSE06": 55.9}, {"member": "tetragonal (P4₂/nmc), (001)", "note": "A film that we count as having left this phase is 0.18 J/m² lower in r²SCAN+rVV10. Any faces with which it leaves its phase are passed over, so its faces needn't be those that it has at other thicknesses.", "r²SCAN+rVV10": 50.1, "r²SCAN": 59.0, "PBEsol": -16.7, "LDA": -340.9, "one-shot HSE06": 195.1, "HSE06": 188.6}, {"member": "tetragonal (P4₂/nmc), (110)", "r²SCAN+rVV10": -123.4, "r²SCAN": -121.6, "PBEsol": -150.5, "LDA": -450.8, "one-shot HSE06": 10.7, "HSE06": 5.5}], "agreement": {"margin": 3.0, "all methods": {"on_each_member's_sign": {"agree": 0, "disagree": 6}, "on_each_pair's_order": {"agree": 8, "disagree": 7}}, "r²SCAN against r²SCAN+rVV10": {"on_each_member's_sign": {"agree": 6, "disagree": 0}, "on_each_pair's_order": {"agree": 12, "disagree": 0, "too_close_to_tell": 3}, "mean_difference": -6.58, "mean_absolute_difference_as_percent_of_the_mean_size": 17.1, "mean_absolute_difference_in_changes_between_members_as_percent_of_their_mean_size": 24.2}, "PBEsol against r²SCAN+rVV10": {"on_each_member's_sign": {"agree": 5, "disagree": 1}, "on_each_pair's_order": {"agree": 12, "disagree": 0, "too_close_to_tell": 3}, "mean_difference": -44.1, "mean_absolute_difference_as_percent_of_the_mean_size": 74.2, "mean_absolute_difference_in_changes_between_members_as_percent_of_their_mean_size": 40.4}, "LDA against r²SCAN+rVV10": {"on_each_member's_sign": {"agree": 5, "disagree": 1}, "on_each_pair's_order": {"agree": 8, "disagree": 4, "too_close_to_tell": 3}, "mean_difference": -311.0, "mean_absolute_difference_as_percent_of_the_mean_size": 524.7, "mean_absolute_difference_in_changes_between_members_as_percent_of_their_mean_size": 91.5}, "one-shot HSE06 against r²SCAN+rVV10": {"on_each_member's_sign": {"agree": 1, "disagree": 5}, "on_each_pair's_order": {"agree": 12, "disagree": 0, "too_close_to_tell": 3}, "mean_difference": 113.0, "mean_absolute_difference_as_percent_of_the_mean_size": 190.3, "mean_absolute_difference_in_changes_between_members_as_percent_of_their_mean_size": 55.4}, "HSE06 against r²SCAN+rVV10": {"on_each_member's_sign": {"agree": 1, "disagree": 5}, "on_each_pair's_order": {"agree": 12, "disagree": 0, "too_close_to_tell": 3}, "mean_difference": 108.0, "mean_absolute_difference_as_percent_of_the_mean_size": 182.4, "mean_absolute_difference_in_changes_between_members_as_percent_of_their_mean_size": 53.5}}}, {"quantity": "the film's gap, in eV", "methods_and_checks": ["Single points, in VASP unless another code is named, on r²SCAN+rVV10 structures that the learned potential PET-MAD searched, at 0 K with static nuclei. One-shot HSE06 is HSE06's energy and levels on r²SCAN+rVV10's orbitals, without self-consistency. The crystals' ionisation energies in HSE06, one-shot or self-consistent, against 9 from photoemission on oxides and GaN: 7% off on average (our mark is 10%), and 3 are too large in size; the changes between them are 71% off (mark 50%), and 24 of 27 go the right way. This missed our marks. A search with twice the effort, from another seed, found a lower form, by over 0.02 J/m², in 3 of 34 films with an ending or moved ions that keep their phase. The largest gain was 0.09 J/m², or 8% of their mean surface energy. The records give the forms so found, but a film with no such start may have missed as much. With hydrogen on the faces, the levels depend on which of several nearly tied arrangements is lowest. In 33 of our first 94 watered films with several forms, those within 0.1 eV of each other differed by over 0.5 eV in the vacuum's step, and by up to 1.9 eV, or 30% of an ionisation energy. One-shot gaps are wider than self-consistent ones by 10% in TiO2, 32% in CeO2, and within 5% of them in our other compounds that had both."], "members": [{"member": "monoclinic (P2₁/c), (001)", "note": "The bare film that its change counts from is only metastable, 0.43 J/m² over one that has left the phase, in r²SCAN+rVV10.", "r²SCAN+rVV10": 4.42, "one-shot HSE06": 5.64, "HSE06": 5.56}, {"member": "polar orthorhombic (Pca2₁), (001)", "note": "A film that we count as having left this phase is 0.11 J/m² lower in r²SCAN+rVV10. Its faces have over 11 μC/cm² of uncancelled charge. Any faces with which it leaves its phase are passed over, so its faces needn't be those that it has at other thicknesses. Its polar shift is only rough, and can be off by up to 40% of the crystal's. It's taken from its middle cations' bonded anions alone, as the film is too thin or too rearranged for their whole cages.", "r²SCAN+rVV10": 4.44, "one-shot HSE06": 5.7, "HSE06": 5.56}, {"member": "polar orthorhombic (Pca2₁), (010)", "note": "A film that we count as having left this phase is 0.11 J/m² lower in r²SCAN+rVV10. Any faces with which it leaves its phase are passed over, so its faces needn't be those that it has at other thicknesses. The bare film that its change counts from is only metastable, 0.40 J/m² over one that has left the phase, in r²SCAN+rVV10. It's so thin that its middle lacks one of the crystal's sorts of anion, so our marks don't show whether it keeps the crystal's polarisation, and no shift is given.", "r²SCAN+rVV10": 5.1, "one-shot HSE06": 6.44, "HSE06": 6.32}, {"member": "polar orthorhombic (Pca2₁), (100)", "note": "Its polar shift is only rough, and can be off by up to 40% of the crystal's. It's taken from its middle cations' bonded anions alone, as the film is too thin or too rearranged for their whole cages.", "r²SCAN+rVV10": 4.77, "one-shot HSE06": 6.01, "HSE06": 5.91}, {"member": "tetragonal (P4₂/nmc), (001)", "note": "A film that we count as having left this phase is 0.18 J/m² lower in r²SCAN+rVV10. Any faces with which it leaves its phase are passed over, so its faces needn't be those that it has at other thicknesses.", "r²SCAN+rVV10": 4.27, "one-shot HSE06": 5.42, "HSE06": 5.22}, {"member": "tetragonal (P4₂/nmc), (110)", "r²SCAN+rVV10": 4.82, "one-shot HSE06": 5.97, "HSE06": 5.74}], "agreement": {"margin": 0.05, "all methods": {"on_each_member's_sign": {"agree": 6, "disagree": 0}, "on_each_pair's_order": {"agree": 13, "disagree": 0, "too_close_to_tell": 2}}, "one-shot HSE06 against r²SCAN+rVV10": {"on_each_member's_sign": {"agree": 6, "disagree": 0}, "on_each_pair's_order": {"agree": 13, "disagree": 0, "too_close_to_tell": 2}, "mean_difference": 1.23, "mean_absolute_difference_as_percent_of_the_mean_size": 26.5, "mean_absolute_difference_in_changes_between_members_as_percent_of_their_mean_size": 22.9}, "HSE06 against r²SCAN+rVV10": {"on_each_member's_sign": {"agree": 6, "disagree": 0}, "on_each_pair's_order": {"agree": 13, "disagree": 0, "too_close_to_tell": 2}, "mean_difference": 1.08, "mean_absolute_difference_as_percent_of_the_mean_size": 23.3, "mean_absolute_difference_in_changes_between_members_as_percent_of_their_mean_size": 36.8}}}, {"quantity": "the crystal's ionisation energy through the film's faces, as their mean, in eV", "methods_and_checks": ["Single points, in VASP unless another code is named, on r²SCAN+rVV10 structures that the learned potential PET-MAD searched, at 0 K with static nuclei. One-shot HSE06 is HSE06's energy and levels on r²SCAN+rVV10's orbitals, without self-consistency. The crystals' ionisation energies in HSE06, one-shot or self-consistent, against 9 from photoemission on oxides and GaN: 7% off on average (our mark is 10%), and 3 are too large in size; the changes between them are 71% off (mark 50%), and 24 of 27 go the right way. This missed our marks. A search with twice the effort, from another seed, found a lower form, by over 0.02 J/m², in 3 of 34 films with an ending or moved ions that keep their phase. The largest gain was 0.09 J/m², or 8% of their mean surface energy. The records give the forms so found, but a film with no such start may have missed as much. With hydrogen on the faces, the levels depend on which of several nearly tied arrangements is lowest. In 33 of our first 94 watered films with several forms, those within 0.1 eV of each other differed by over 0.5 eV in the vacuum's step, and by up to 1.9 eV, or 30% of an ionisation energy. One-shot gaps are wider than self-consistent ones by 10% in TiO2, 32% in CeO2, and within 5% of them in our other compounds that had both."], "members": [{"member": "monoclinic (P2₁/c), (001)", "note": "The bare film that its change counts from is only metastable, 0.43 J/m² over one that has left the phase, in r²SCAN+rVV10.", "r²SCAN+rVV10": 6.38, "one-shot HSE06": 7.12, "HSE06": 7.1}, {"member": "polar orthorhombic (Pca2₁), (001)", "note": "A film that we count as having left this phase is 0.11 J/m² lower in r²SCAN+rVV10. Its faces have over 11 μC/cm² of uncancelled charge. Any faces with which it leaves its phase are passed over, so its faces needn't be those that it has at other thicknesses. Its polar shift is only rough, and can be off by up to 40% of the crystal's. It's taken from its middle cations' bonded anions alone, as the film is too thin or too rearranged for their whole cages."}, {"member": "polar orthorhombic (Pca2₁), (010)", "note": "A film that we count as having left this phase is 0.11 J/m² lower in r²SCAN+rVV10. Any faces with which it leaves its phase are passed over, so its faces needn't be those that it has at other thicknesses. The bare film that its change counts from is only metastable, 0.40 J/m² over one that has left the phase, in r²SCAN+rVV10. It's so thin that its middle lacks one of the crystal's sorts of anion, so our marks don't show whether it keeps the crystal's polarisation, and no shift is given.", "r²SCAN+rVV10": 7.01, "one-shot HSE06": 7.76, "HSE06": 7.81}, {"member": "polar orthorhombic (Pca2₁), (100)", "note": "Its polar shift is only rough, and can be off by up to 40% of the crystal's. It's taken from its middle cations' bonded anions alone, as the film is too thin or too rearranged for their whole cages.", "r²SCAN+rVV10": 6.14, "one-shot HSE06": 6.89, "HSE06": 6.88}, {"member": "tetragonal (P4₂/nmc), (001)", "note": "A film that we count as having left this phase is 0.18 J/m² lower in r²SCAN+rVV10. Any faces with which it leaves its phase are passed over, so its faces needn't be those that it has at other thicknesses.", "r²SCAN+rVV10": 5.82, "one-shot HSE06": 6.54, "HSE06": 6.52}, {"member": "tetragonal (P4₂/nmc), (110)", "r²SCAN+rVV10": 6.05, "one-shot HSE06": 6.77, "HSE06": 6.74}], "agreement": {"margin": 0.05, "all methods": {"on_each_member's_sign": {"agree": 5, "disagree": 0}, "on_each_pair's_order": {"agree": 10, "disagree": 0}}, "one-shot HSE06 against r²SCAN+rVV10": {"on_each_member's_sign": {"agree": 5, "disagree": 0}, "on_each_pair's_order": {"agree": 10, "disagree": 0}, "mean_difference": 0.736, "mean_absolute_difference_as_percent_of_the_mean_size": 11.7, "mean_absolute_difference_in_changes_between_members_as_percent_of_their_mean_size": 3.3}, "HSE06 against r²SCAN+rVV10": {"on_each_member's_sign": {"agree": 5, "disagree": 0}, "on_each_pair's_order": {"agree": 10, "disagree": 0}, "mean_difference": 0.73, "mean_absolute_difference_as_percent_of_the_mean_size": 11.6, "mean_absolute_difference_in_changes_between_members_as_percent_of_their_mean_size": 9.6}}}, {"quantity": "the energy of the change from the bare film, against free H2O at 0 K, in eV for each (H2O taken up)", "methods_and_checks": ["Single points, in VASP unless another code is named, on r²SCAN+rVV10 structures that the learned potential PET-MAD searched, at 0 K with static nuclei. One-shot HSE06 is HSE06's energy and levels on r²SCAN+rVV10's orbitals, without self-consistency. r²SCAN+rVV10's adsorption energies of water, with no vibrations, against 10 heats measured on oxides' powders: 39% off on average (our mark is 25%), and 10 are too large in size; the changes between them are 59% off (mark 50%), and 26 of 33 go the right way. This missed our marks. r²SCAN+rVV10's adsorption energies of water and ammonia, with no vibrations, against 6 from thermal desorption off single faces of TiO2 and MgO: 24% off on average (our mark is 25%), and 5 are too large in size; the changes between them are 40% off (mark 50%), and 6 of 6 go the right way. This met our marks. r²SCAN+rVV10's surface energies with water, against 7 measured on powders: 62% off on average (our mark is 25%), and 0 are too large in size; the changes between them are 92% off (mark 50%), and 13 of 17 go the right way. This missed our marks. A search with twice the effort, from another seed, found a lower form, by over 0.02 J/m², in 3 of 34 films with an ending or moved ions that keep their phase. The largest gain was 0.09 J/m², or 8% of their mean surface energy. The records give the forms so found, but a film with no such start may have missed as much."], "members": [{"member": "monoclinic (P2₁/c), (001)", "note": "The bare film that its change counts from is only metastable, 0.43 J/m² over one that has left the phase, in r²SCAN+rVV10.", "r²SCAN+rVV10": -1.746, "r²SCAN": -1.592, "PBEsol": -1.56, "LDA": -1.991, "one-shot HSE06": -1.398, "HSE06": -1.402}, {"member": "polar orthorhombic (Pca2₁), (010)", "note": "A film that we count as having left this phase is 0.11 J/m² lower in r²SCAN+rVV10. Any faces with which it leaves its phase are passed over, so its faces needn't be those that it has at other thicknesses. The bare film that its change counts from is only metastable, 0.40 J/m² over one that has left the phase, in r²SCAN+rVV10. It's so thin that its middle lacks one of the crystal's sorts of anion, so our marks don't show whether it keeps the crystal's polarisation, and no shift is given.", "r²SCAN+rVV10": -1.714, "r²SCAN": -1.557, "PBEsol": -1.438, "LDA": -1.853, "one-shot HSE06": -1.359, "HSE06": -1.36}, {"member": "tetragonal (P4₂/nmc), (001)", "note": "A film that we count as having left this phase is 0.18 J/m² lower in r²SCAN+rVV10. Any faces with which it leaves its phase are passed over, so its faces needn't be those that it has at other thicknesses.", "r²SCAN+rVV10": -1.242, "r²SCAN": -1.061, "PBEsol": -1.102, "LDA": -1.633, "one-shot HSE06": -0.838, "HSE06": -0.846}, {"member": "tetragonal (P4₂/nmc), (110)", "r²SCAN+rVV10": -2.597, "r²SCAN": -2.425, "PBEsol": -2.335, "LDA": -2.845, "one-shot HSE06": -2.247, "HSE06": -2.248}], "agreement": {"margin": 0.03, "all methods": {"on_each_member's_sign": {"agree": 4, "disagree": 0}, "on_each_pair's_order": {"agree": 6, "disagree": 0}}, "r²SCAN against r²SCAN+rVV10": {"on_each_member's_sign": {"agree": 4, "disagree": 0}, "on_each_pair's_order": {"agree": 6, "disagree": 0}, "mean_difference": 0.166, "mean_absolute_difference_as_percent_of_the_mean_size": 9.1, "mean_absolute_difference_in_changes_between_members_as_percent_of_their_mean_size": 2.3}, "PBEsol against r²SCAN+rVV10": {"on_each_member's_sign": {"agree": 4, "disagree": 0}, "on_each_pair's_order": {"agree": 6, "disagree": 0}, "mean_difference": 0.216, "mean_absolute_difference_as_percent_of_the_mean_size": 11.8, "mean_absolute_difference_in_changes_between_members_as_percent_of_their_mean_size": 11.8}, "LDA against r²SCAN+rVV10": {"on_each_member's_sign": {"agree": 4, "disagree": 0}, "on_each_pair's_order": {"agree": 6, "disagree": 0}, "mean_difference": -0.256, "mean_absolute_difference_as_percent_of_the_mean_size": 14.0, "mean_absolute_difference_in_changes_between_members_as_percent_of_their_mean_size": 18.5}, "one-shot HSE06 against r²SCAN+rVV10": {"on_each_member's_sign": {"agree": 4, "disagree": 0}, "on_each_pair's_order": {"agree": 6, "disagree": 0}, "mean_difference": 0.364, "mean_absolute_difference_as_percent_of_the_mean_size": 20.0, "mean_absolute_difference_in_changes_between_members_as_percent_of_their_mean_size": 4.2}, "HSE06 against r²SCAN+rVV10": {"on_each_member's_sign": {"agree": 4, "disagree": 0}, "on_each_pair's_order": {"agree": 6, "disagree": 0}, "mean_difference": 0.361, "mean_absolute_difference_as_percent_of_the_mean_size": 19.8, "mean_absolute_difference_in_changes_between_members_as_percent_of_their_mean_size": 3.9}}}, {"quantity": "the mean surface stress, in N/m", "methods_and_checks": ["Single points, in VASP unless another code is named, on r²SCAN+rVV10 structures that the learned potential PET-MAD searched, at 0 K with static nuclei. One-shot HSE06 is HSE06's energy and levels on r²SCAN+rVV10's orbitals, without self-consistency. It hasn't been checked against measurements. A search with twice the effort, from another seed, found a lower form, by over 0.02 J/m², in 3 of 34 films with an ending or moved ions that keep their phase. The largest gain was 0.09 J/m², or 8% of their mean surface energy. The records give the forms so found, but a film with no such start may have missed as much."], "members": [{"member": "monoclinic (P2₁/c), (001)", "note": "The bare film that its change counts from is only metastable, 0.43 J/m² over one that has left the phase, in r²SCAN+rVV10.", "r²SCAN+rVV10": 0.71}, {"member": "polar orthorhombic (Pca2₁), (001)", "note": "A film that we count as having left this phase is 0.11 J/m² lower in r²SCAN+rVV10. Its faces have over 11 μC/cm² of uncancelled charge. Any faces with which it leaves its phase are passed over, so its faces needn't be those that it has at other thicknesses. Its polar shift is only rough, and can be off by up to 40% of the crystal's. It's taken from its middle cations' bonded anions alone, as the film is too thin or too rearranged for their whole cages."}, {"member": "polar orthorhombic (Pca2₁), (010)", "note": "A film that we count as having left this phase is 0.11 J/m² lower in r²SCAN+rVV10. Any faces with which it leaves its phase are passed over, so its faces needn't be those that it has at other thicknesses. The bare film that its change counts from is only metastable, 0.40 J/m² over one that has left the phase, in r²SCAN+rVV10. It's so thin that its middle lacks one of the crystal's sorts of anion, so our marks don't show whether it keeps the crystal's polarisation, and no shift is given.", "r²SCAN+rVV10": -1.17}, {"member": "polar orthorhombic (Pca2₁), (100)", "note": "Its polar shift is only rough, and can be off by up to 40% of the crystal's. It's taken from its middle cations' bonded anions alone, as the film is too thin or too rearranged for their whole cages.", "r²SCAN+rVV10": -0.14}, {"member": "tetragonal (P4₂/nmc), (001)", "note": "A film that we count as having left this phase is 0.18 J/m² lower in r²SCAN+rVV10. Any faces with which it leaves its phase are passed over, so its faces needn't be those that it has at other thicknesses.", "r²SCAN+rVV10": -1.39}, {"member": "tetragonal (P4₂/nmc), (110)", "r²SCAN+rVV10": -0.52}]}, {"quantity": "the polar shift in the film's middle, as a percentage of the crystal's", "methods_and_checks": ["Single points, in VASP unless another code is named, on r²SCAN+rVV10 structures that the learned potential PET-MAD searched, at 0 K with static nuclei. One-shot HSE06 is HSE06's energy and levels on r²SCAN+rVV10's orbitals, without self-consistency. It hasn't been checked against measurements. A search with twice the effort, from another seed, found a lower form, by over 0.02 J/m², in 3 of 34 films with an ending or moved ions that keep their phase. The largest gain was 0.09 J/m², or 8% of their mean surface energy. The records give the forms so found, but a film with no such start may have missed as much. With hydrogen on the faces, the levels depend on which of several nearly tied arrangements is lowest. In 33 of our first 94 watered films with several forms, those within 0.1 eV of each other differed by over 0.5 eV in the vacuum's step, and by up to 1.9 eV, or 30% of an ionisation energy."], "members": [{"member": "polar orthorhombic (Pca2₁), (001)", "note": "A film that we count as having left this phase is 0.11 J/m² lower in r²SCAN+rVV10. Its faces have over 11 μC/cm² of uncancelled charge. Any faces with which it leaves its phase are passed over, so its faces needn't be those that it has at other thicknesses. Its polar shift is only rough, and can be off by up to 40% of the crystal's. It's taken from its middle cations' bonded anions alone, as the film is too thin or too rearranged for their whole cages."}, {"member": "polar orthorhombic (Pca2₁), (010)", "note": "A film that we count as having left this phase is 0.11 J/m² lower in r²SCAN+rVV10. Any faces with which it leaves its phase are passed over, so its faces needn't be those that it has at other thicknesses. The bare film that its change counts from is only metastable, 0.40 J/m² over one that has left the phase, in r²SCAN+rVV10. It's so thin that its middle lacks one of the crystal's sorts of anion, so our marks don't show whether it keeps the crystal's polarisation, and no shift is given."}, {"member": "polar orthorhombic (Pca2₁), (100)", "note": "Its polar shift is only rough, and can be off by up to 40% of the crystal's. It's taken from its middle cations' bonded anions alone, as the film is too thin or too rearranged for their whole cages."}]}]}